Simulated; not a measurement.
{"material": "amorphous Be₀.₈La₀.₂O₁.₁ on GaN", "family": "amorphous insulators on GaN and silicon carbide", "design": {"channel": "GaN", "host": "Be", "guest": "La", "share": 0.2, "nitrogen": 0}, "what": "band alignment of amorphous Be₀.₈La₀.₂O₁.₁ on GaN(0001)", "method": "The line-up is the mean of 10 stacks in r²SCAN, and the insulator's edges are the median of 6 vibrating cells in dielectric-dependent PBE0. All were quenched with the learned potential PET-MAD. The channel's edges are HSE06's, with spin–orbit coupling. The code is our DFT code, but for the channel's lattice and spin–orbit shift and the permittivity, which are VASP's. The interfaces are abrupt, with no interlayer. A stack has a gap if r²SCAN gives it over 0.3 eV at its one k-point. The others are averaged in, and the barriers are unsound if they are the majority. The optical permittivity is from r²SCAN in VASP.", "check_against_measurements": {"summary": "Barriers for holes were compared with 18 photoemission values from three groups, mostly of simple oxides on GaN. A change of insulator within one group's values was 0.63 eV off, against 1.03 eV for predicting no change, but among the metal oxides alone it was hardly better than predicting no change. Barriers for electrons failed the same check (1.6 eV off, no better than no change), and oxynitrides, the interface's own dipole and the other properties are unchecked.", "properties": {"barrier for holes": {"bar": "missed, with an error in a change of 0.63 eV, where 0.5 was allowed and predicting no change gives 1.03", "least_change_taken_as_resolved": "0.65 eV"}}, "failed": {"barrier for electrons": "an error in a change of 1.63 eV, against a bar of 0.50 and 1.60 for predicting no change"}}, "known_limit": "Against 12 measured cases on GaN and SiC, ten of this method's conduction edges were within about 0.8 eV, as often high as low. MgO's was about 3 eV too low, and that of an oxide of Al and Ti 1.5 eV too high. So a change in the barrier for electrons between insulators was no better than predicting none.", "caveats": ["By our own rule, a cell is partly crystallised if its cations' strongest Bragg peak is over half a perfect crystal's. Glassy ones have 0.15 to 0.4 of it, and some lie between.", "The hybrid's gaps of these glasses can miss those of real films by about 2 eV either way. Silica's is 9.9 eV against a measured 8.9 (Afanas'ev and Stesmans, 2000), and MgO's barriers on GaN are 2.3 eV for holes and 0.1 for electrons, against a measured 1.2 and 2.8 (Supardan and colleagues, 2019)."], "percent_of_stacks_with_a_gap": 100.0, "channel_gap_ev": 3.154, "values": {"electron_barrier_ev": 2.458, "hole_barrier_ev": 1.44, "insulator_gap_ev": 7.052, "density_g_cm3": 3.996, "optical_permittivity": 3.224}, "standard_errors_of_sampling": {"electron_barrier_ev": 0.154, "hole_barrier_ev": 0.129, "insulator_gap_ev": 0.096, "density_g_cm3": 0.028, "optical_permittivity": 0.023}, "partly_crystallised_but_counted_with_the_rest": {"stacks": "0 of 10", "cells_of_the_glass": "0 of 6"}, "definitions": "The barrier for holes is the channel's valence edge less the insulator's, and that for electrons is the insulator's conduction edge less the channel's. By our own rule, the glass's valence edge passes over one filled level for every 20 anions, which in oxides usually puts it 0.2 to 0.7 eV under the highest, and with nitrogen can put it further. Its conduction edge passes over up to as many empty levels that are spread over fewer than ten atoms.", "run_times": ["r²SCAN and HSE06 on the channel's crystal in our DFT code (4 atoms): 11 s on 16 vCPUs (Intel Xeon).", "melt, quench and vibrations of the glass with PET-MAD, 6 runs (126 atoms): 3,064 to 4,142 s each on 4 vCPUs (AMD EPYC).", "r²SCAN relaxation of the glass in our DFT code, 6 runs (126 atoms): 111 to 193 s each on 16 vCPUs (AMD EPYC, Intel Xeon).", "levels of the glass in our DFT code, once with HSE06 and twice with dielectric-dependent PBE0, 6 runs (126 atoms): 184 to 277 s each on 16 vCPUs (AMD EPYC, Intel Xeon).", "melt and quench of the insulator on the channel with PET-MAD, 10 runs (324 atoms): 1,222 to 2,664 s each on 16 vCPUs (AMD EPYC, Intel Xeon).", "r²SCAN relaxation of the stack in our DFT code, 10 runs (414 atoms): 381 to 1,903 s each on 16 vCPUs (Intel Xeon)."]}